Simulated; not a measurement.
{"formula": "AgPO3", "space_group": "P2_1/c", "property": "lattice thermal conductivity", "of": {"temperature_K": 300}, "method": {"name": "the phonons' Boltzmann equation with three-phonon, four-phonon and isotope scattering, and wave-like tunnelling between branches, on forces from r²SCAN", "program": "The DFT code, phono3py 4.13 and FourPhonon 1.3, with our own scripts for the force constants", "known_error": "In our tests near 300 K, some in PBEsol, crystals that were too anharmonic for this method or had imaginary modes came out at 0.3 to 4 times the measured value."}, "notes": ["An element's sites are numbered in the order in which the structure lists them.", "Wavevectors q are in the reciprocal axes of the conventional cell.", "The remaining notes are on the crystal's structure and ground state.", "r²SCAN puts Cu's and Ag's filled d levels too high, so such a compound's gap is typically 0.8 to 1.5 eV too narrow, and can close."], "caution": "Some of these results are doubtful; see the notes after them.", "values": {"conductivity_W_per_m_K": null}, "structure": {"cell": {"a": 7.348, "b": 5.972, "c": 13.643, "beta": 118.53}, "sites": [["Ag", "4e", 0.0068, 0.1737, 0.1208], ["Ag", "4e", 0.2323, 0.0869, 0.4644], ["P", "4e", 0.242, 0.696, 0.2284], ["P", "4e", 0.435, 0.6065, 0.6115], ["O", "4e", 0.1166, 0.6379, 0.7525], ["O", "4e", 0.1339, 0.5512, 0.1267], ["O", "4e", 0.2449, 0.0323, 0.0443], ["O", "4e", 0.3617, 0.5461, 0.3376], ["O", "4e", 0.4341, 0.6829, 0.7246], ["O", "4e", 0.4777, 0.7, 0.0569]], "relaxed_in": "r²SCAN", "starting_structure": "a measured one from the Crystallography Open Database"}, "ground_state": {"method": "r²SCAN", "program": "dft", "energy_above_hull_meV_per_atom": 0, "magnetic_order": "none"}, "notes_on_the_results": {"notes": ["The conductivity isn't settled, since at 300 K the calculated widths of its phonons are on average 9.2% of their frequencies, and we trust this perturbation theory only up to 8%. The fitted force constants give no imaginary phonon.", "The solution itself came to 0.75 W/(m K), as a mean over directions. That and the figures below may be far off, and count as no values. In our tests, crystals that were too anharmonic mostly came out at 0.4 to 0.9 times their measured conductivities, but CuI at 4 times. The force constants were fitted to the forces in 70 randomly displaced supercells, with Born charges found by perturbation theory with r²SCAN.", "By direction, the solution came to 0.67 W/(m K) along a, 1.05 along b and 0.55 along c, and its principal values are 0.53, 0.67 and 1.05. The lowest lies 4° from the normal to a and b.", "The heat capacity is 2.17 MJ/(m³ K). In displacements as large as classical thermal motion's, the cubic forces are 15% of the harmonic ones. The strongest bonds set that figure, which says little of a loosely held atom. Over all the modes, most of which carry little heat, the phonons' widths are on average 9.2% of their frequencies. Four-phonon collisions make 22% of the scattering of those that carry the heat.", "Half of the heat is carried by phonons below 110 cm⁻¹, and nine tenths below 730, in a spectrum that reaches 1252 and whose widest gap runs from 581 to 696. Half is carried by free paths of over 1.4 nm, in modes that hold 4.1% of the heat capacity. Half is carried by phonons that are faster than 1.4 km/s, and half by those that live longer than 1.1 ps. These medians follow whichever modes still carry the heat, so more scattering can raise them.", "By frequency, in steps of 100 cm⁻¹ from zero, the shares of the heat are 49, 6, 3, 3, 8, 20, 0, 5 and 1%, with 5% above 900. By branch, counted from the lowest at each wavevector, the first 6 carry 12, 15, 6, 2, 1 and 0%, and the other 114 together 64%.", "These are the 8 modes with the largest shares of the heat on this mesh of 105 wavevectors, each with its number of equivalent wavevectors, its frequency, speed and lifetime, and their joint share: branch 3 at q = (0, 1/7, 0), ×2, 31 cm⁻¹, 3.4 km/s, 3.0 ps, 2.4%; branch 2 at q = (0, 1/7, 0), ×2, 18 cm⁻¹, 2.1 km/s, 6.7 ps, 2.2%; branch 2 at q = (1/5, 1/7, 0), ×4, 24 cm⁻¹, 1.6 km/s, 5.8 ps, 2.2%; branch 1 at q = (0, 1/7, 0), ×2, 14 cm⁻¹, 1.6 km/s, 12 ps, 2.2%; branch 2 at q = (0, 0, 1/3), ×2, 18 cm⁻¹, 2.0 km/s, 5.5 ps, 2.0%; branch 1 at q = (0, 0, 1/3), ×2, 18 cm⁻¹, 1.9 km/s, 5.7 ps, 1.8%; branch 2 at q = (1/5, 0, −1/3), ×2, 17 cm⁻¹, 1.8 km/s, 6.5 ps, 1.8%; branch 4 at q = (1/5, 0, −1/3), ×2, 37 cm⁻¹, 2.9 km/s, 2.3 ps, 1.7%. The modes nearest Γ also stand for the longer waves that the mesh misses, so their shares, and those of the lowest frequencies, depend on the mesh. The four-phonon rates are sampled at random, so the lifetime and share of a mode that is scattered mostly that way can be far off.", "It would be 15% higher without four-phonon scattering, the same with one isotope of each element, and the same by relaxation times, which treat every collision as resisting the flow. Tunnelling between modes gives 55% of it, or 0.42 W/(m K), which is left out of the shares of the heat above. Our own correction for the longest sound waves, which phono3py's mesh samples poorly, gives 5% of the conductivity. In grains of 100 nm, whose walls scatter every phonon, it is 0.74 W/(m K), or 99% as much. That includes 0.42 W/(m K) of tunnelling, which was calculated again with the walls' scattering added to the modes' widths. Of the heat in those grains, tunnelling aside, half is carried below 131 cm⁻¹ and nine tenths below 733, and the lowest three branches carry 31%. With tunnelling, the conductivity within such a grain is 0.66 W/(m K) along a, 1.03 along b and 0.54 along c. Tunnelling isn't calculated again for the mean values without four-phonon scattering and with one isotope of each element, but is held at 0.42 W/(m K).", "By the fitted force constants, the lowest optical mode at Γ is 39 cm⁻¹, with 93% of its kinetic energy on Ag (68% on Ag2 and 25% on Ag1); and the lowest mode of the waves that double the cell, at q = (0, 0, 1/2), is 26 cm⁻¹, moving the atoms mostly along b, with 59% of its kinetic energy on Ag (36% on Ag1 and 24% on Ag2), 25% on O and 16% on P. Under 40 cm⁻¹ the fit can be off by tens of cm⁻¹, and can hide a weak instability. A mode can be low because its atoms are heavy, so these shares needn't show which atom is held most loosely.", "At 300 K its phonons are strongly damped. Heat then also shifts their frequencies, which is left out, and can change the value by a third or more.", "A separate calculation of its harmonic spectrum, by frozen waves, found no imaginary mode at its own wavevectors."]}, "run_times": {"this_property": ["Drawing of randomly displaced supercells: 6 s on 4 vCPUs (AMD EPYC).", "r²SCAN single point, 74 runs: from 8 s (120 atoms, 2 k-points) to 78 s (200 atoms, 6 k-points) on 16 vCPUs, summing to 26 min.", "r²SCAN DFPT permittivity and Born charges with their ground state (40 atoms, 36 k-points, further k-points of its own for the field's response): 91 s on 16 vCPUs (AMD EPYC).", "phono3py and FourPhonon, phonon Boltzmann transport with three-phonon scattering and randomly sampled four-phonon processes, after a fit of force constants to given forces (40 atoms, 105 three-phonon q-points): 14 min on 16 vCPUs (AMD EPYC).", "Together these used 11 vCPU-hours."]}}